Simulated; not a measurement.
{"material": "amorphous As₃₆Ge₂₇Te₃₇", "nominal_atomic_percent": {"As": 36.0, "Ge": 27.0, "Te": 37.0}, "how_its_cells_were_made": "A learned potential (a NEP) cooled 6 melts of about 100 atoms (starting temperature 1200 K) at 0.7 K/ps, under 0.3 GPa, and another, PET-MAD, annealed them. VASP, in r²SCAN+rVV10 without spin, then relaxed each glass's atoms and volume at 0 K. The melts were cooled under a load, which was chosen to bring six trial glasses near their measured densities. So fast a quench leaves more disorder than a real glass has, and the composition may really crystallise or unmix.", "cell": "Number 2 of 6. One cell's values scatter about the glass's.", "atoms_in_the_cell": {"As": 36, "Ge": 27, "Te": 37}, "structure": {"method": "A learned potential's quench, last relaxed in r²SCAN+rVV10 by our DFT code.", "cubic_cell_side_angstrom": 14.471, "positions_angstrom": {"As": [[9.08, 1.09, 9.05], [12.3, 13.95, 8.21], [13.48, 6.62, 0.33], [11.44, 7.63, 6.22], [12.83, 4.18, 3.96], [7.42, 7.45, 1.78], [5.88, 13.32, 9.78], [0.64, 9.6, 6.65], [2.91, 7.2, 14.02], [12.74, 0.13, 4.04], [4.44, 5.31, 14.32], [0.49, 4.74, 9.68], [1.96, 6.14, 8.26], [11.7, 9.66, 7.46], [1.27, 11.63, 8.11], [8.46, 6.43, 12.73], [12.0, 3.15, 1.87], [7.09, 4.43, 4.23], [6.03, 6.6, 3.59], [1.34, 5.65, 13.01], [12.23, 12.69, 10.33], [13.25, 3.79, 12.49], [12.34, 2.21, 5.38], [11.98, 5.91, 12.94], [5.82, 2.14, 1.33], [11.05, 8.7, 14.04], [8.74, 9.9, 10.47], [0.44, 14.01, 5.12], [1.63, 8.04, 9.72], [0.08, 6.73, 11.17], [4.93, 9.73, 8.82], [11.76, 7.85, 1.82], [7.68, 3.61, 2.0], [7.5, 10.95, 6.54], [13.03, 10.63, 5.64], [13.81, 8.49, 8.46]], "Ge": [[9.94, 11.91, 9.63], [9.95, 3.06, 10.35], [3.86, 13.37, 13.96], [2.13, 3.99, 11.37], [9.71, 6.49, 2.01], [9.61, 2.41, 3.08], [2.98, 10.27, 5.07], [4.46, 3.9, 10.67], [4.27, 5.31, 2.35], [10.27, 6.71, 8.17], [5.55, 11.92, 7.75], [3.72, 8.25, 11.89], [7.48, 10.17, 1.98], [6.58, 1.01, 8.67], [13.46, 1.13, 1.94], [6.43, 6.75, 14.11], [13.72, 4.16, 0.43], [0.83, 4.08, 3.76], [2.61, 11.23, 1.61], [9.65, 13.5, 3.77], [7.39, 9.34, 8.44], [13.87, 12.6, 6.84], [10.63, 11.57, 2.26], [3.63, 0.59, 12.18], [13.01, 11.47, 1.29], [6.89, 14.35, 1.56], [0.04, 1.6, 6.42]], "Te": [[9.47, 0.32, 1.26], [1.33, 1.74, 12.44], [6.44, 13.01, 13.82], [5.76, 2.13, 12.14], [8.92, 1.5, 5.53], [1.91, 3.31, 6.01], [11.43, 4.39, 8.61], [10.68, 8.17, 10.36], [4.43, 2.82, 3.43], [9.45, 12.53, 7.11], [3.21, 13.79, 1.99], [2.41, 11.24, 13.46], [14.22, 10.96, 10.18], [1.28, 2.63, 1.59], [11.45, 1.88, 12.18], [13.36, 13.83, 0.06], [13.95, 6.46, 6.63], [9.45, 10.79, 14.43], [3.32, 13.75, 9.96], [0.42, 10.74, 2.97], [9.61, 5.28, 4.32], [14.12, 1.21, 8.95], [7.01, 12.69, 3.55], [9.9, 4.81, 14.31], [9.64, 9.59, 3.69], [3.69, 12.72, 6.08], [4.34, 9.63, 2.74], [1.99, 6.36, 3.21], [7.74, 6.9, 7.61], [5.84, 9.15, 13.34], [5.17, 6.39, 10.58], [9.03, 13.97, 11.11], [7.9, 4.54, 11.01], [5.01, 3.05, 8.27], [4.46, 8.55, 6.53], [13.22, 10.05, 13.51], [6.35, 0.55, 6.07]]}}, "density": {"method": "The volume that VASP's r²SCAN+rVV10 gave after the learned potential's quench.", "known_error": "It was about 4% under the measured density in 32 chalcogenide glasses and films.", "g_per_cm3": 5.14}, "thermal_conductivity": {"method": "Calculated by the harmonic theory of Allen and Feldman, in r²SCAN+rVV10 without spin, by our plane-wave PAW DFT code. That relaxed the cell's atoms again at its volume, to 0.003 eV/Å, and found its force constants by perturbation theory, at 300 eV and Γ. They were interpolated to 4×4×4 wavevectors, with the long-ranged forces of the Born charges. A mode's diffusivity sums its couplings to the others by the heat flux, and we gave that sum's delta function a Gaussian's standard deviation of 0.39 meV, which is four spacings of the lower half of the modes. The modes have Bose–Einstein statistics, and the structure is frozen at every temperature. Anharmonicity, the long free paths of sound waves, any electrons' heat and a film's interfaces are left out.", "known_error": "It usually reads low, and it failed its check on changes. For about 35 chalcogenide glasses and films at room temperature, it gave a median of about 0.75 of the measured value, and 0.6 to 1.15 for eight in ten. Most bulk selenides read about 0.7, as did Ge₂Sb₂Te₅, the best-measured film, while one laboratory's films and two Te-rich glasses mostly read high. It followed the changes among bulk Ge–Ga–Se glasses, but among like tellurides it did worse than assuming none. Other temperatures are unchecked, and many such glasses soften or crystallise below 600 K.", "at_300_k_w_per_m_k": 0.132, "along_x_y_and_z_at_300_k_w_per_m_k": [0.152, 0.141, 0.103], "by_temperature_w_per_m_k": {"100 K": 0.121, "150 K": 0.127, "200 K": 0.13, "250 K": 0.131, "300 K": 0.132, "400 K": 0.133, "500 K": 0.133, "600 K": 0.133}}, "dielectric_response": {"method": "Perturbation theory in r²SCAN+rVV10 by our DFT code, on one shifted k-point, with the ions' part from the harmonic modes at Γ. One soft mode can dominate that part in a cell.", "known_error": "These weren't checked against measurements, and defect levels in a quenched cell's gap can inflate them. In 99 chalcogenide cells the electronic constant was a median 6% above that of a method in VASP, and the static one 9%. In this cell, the program warned that the k-points may be too few for this response.", "electronic_dielectric_constant": 15.9, "static_dielectric_constant": 22.8, "mean_born_charges_e": {"As": -0.01, "Ge": 1.81, "Te": -1.31}}, "run_times": ["r²SCAN+rVV10 relaxation, perturbation theory with a field and Allen–Feldman sums in our DFT code (100 atoms): 1,176 s on 16 vCPUs (AMD EPYC)."]}